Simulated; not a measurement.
{"formula": "Ca2HgAsP", "space_group": "Cmc2_1", "property": "orbital make-up of the electronic states", "method": {"name": "r²SCAN, with Löwdin's projections of the states", "program": "our DFT code", "known_error": "In our tests on 61 crystals, our DFT code and VASP agreed within 0.05 eV on a centre and 1 point on a share nine times in ten, but another choice of orbitals often changes a share by 10 to 60% of itself, and typically moves a centre by 0.1 eV, or by 0.3 for an early metal's d and 0.7 for a metal's p."}, "notes": ["Our DFT code projects the states on free atoms' orbitals, made orthogonal by Löwdin's method, and our own script averages over energy, so counts and shares are approximate.", "A shell's centre is the mean energy of the middle 80% of its filled states, over all its element's atoms, and its marks are the means around their 10% and 90% points. Its count includes its share of the bonds, so a formally empty shell has one too.", "Energies are from the valence-band top, and states are counted down to −17 eV. A shell may have gaps between its marks, so its centre is a mean and needn't be a level. Weight in a distant band can pull a mark far out, and the centre too.", "The shares of the highest filled and the lowest empty state are means over any states that are degenerate with them. Those within 0.3 eV can differ, since a flatter band nearby can outweigh that state.", "The empty d shell of Ca is projected on for the shares, and not for the counts.", "The d shell of Ca is wide enough to take in part of the neighbours' states, so its weight in the filled states can be too high.", "These states are calculated without spin–orbit coupling, which would split Hg 5d."], "caution": "Some of these results are doubtful; see the notes after them.", "values": {"filled_shells": {"Hg 5d": {"electrons_per_atom": 9.9, "centre_eV": -7.5, "lower_mark_eV": -8.2, "upper_mark_eV": -6.8}, "As 4s": {"electrons_per_atom": 1.8, "centre_eV": -10.34, "lower_mark_eV": -10.9, "upper_mark_eV": -6.7}, "As 4p": {"electrons_per_atom": 4.7, "centre_eV": -1.91, "lower_mark_eV": -4.5, "upper_mark_eV": -0.8}, "P 3p": {"electrons_per_atom": 4.7, "centre_eV": -2.05, "lower_mark_eV": -5.1, "upper_mark_eV": -0.8}}, "shares_within_0.3_eV_of_the_valence_band_top_percent": {"As 4p": 46, "P 3p": 34, "Ca 3d": 14, "Hg 5d": 4, "the rest": 2}, "shares_within_0.3_eV_of_the_conduction_band_bottom_percent": {"Ca 3d": 19, "P 3p": 15, "As 4p": 12, "As 4s": 6, "Hg 5d": 1, "the rest": 48}, "shares_of_the_highest_filled_state_percent": {"As 4p": 53, "P 3p": 32, "Ca 3d": 8, "Hg 5d": 5, "the rest": 1}, "shares_of_the_lowest_empty_state_percent": {"Ca 3d": 14, "P 3p": 12, "As 4p": 10, "As 4s": 8, "Hg 5d": 1, "the rest": 56}}, "structure": {"cell": {"a": 4.241, "b": 16.06, "c": 7.214}, "sites": [["Ca", "4a", 0, 0.0352, 0], ["Ca", "4a", 0, 0.2049, 0.3642], ["Hg", "4a", 0, 0.4009, 0.1682], ["As", "4a", 0, 0.4317, 0.7887], ["P", "4a", 0, 0.1799, 0.7683]], "relaxed_in": "r²SCAN", "starting_structure": "a calculated one from the Open Quantum Materials Database"}, "ground_state": {"method": "r²SCAN", "program": "our DFT code", "energy_above_hull_meV_per_atom": 17, "magnetic_order": "none"}, "notes_on_the_results": {"notes": ["The rest of the states lies in shells that aren't named, such as most elements' outer s, or in no orbital, as between the atoms. At the conduction-band bottom it is so large that the named shells are a poor description. Most metals' empty p shells aren't projected on, so their neighbours' counts and shares take in part of that weight.", "The remaining notes are on the crystal's structure and ground state.", "Without spin–orbit coupling, a narrow gap in r²SCAN of a compound of Sb, Te, Hg or Tl can be too wide as well as too narrow."]}, "run_times": {"this_property": ["Our DFT code, r²SCAN single point with density of states, 2 runs (10 atoms, 196 k-points, 1,568-point k-mesh for the density of states): 87 to 91 s each on 16 vCPUs (Intel Xeon).", "Of these, the runs added for the analysis of the shells (methods run: r²SCAN) used 23 vCPU-minutes.", "Of these, the runs added for the analysis of the band edges (methods run: r²SCAN) used 24 vCPU-minutes.", "A calculation may also rest on runs that weren't added for it."]}}